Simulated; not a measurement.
{"material": "amorphous Sn₆₅Zn₁₉In₁₆ oxide", "family": "amorphous oxide semiconductors", "design": {"base": "Sn", "second": "Zn", "second_percent": 19, "third": "In", "third_percent": 16, "fourth": null, "fourth_percent": 0}, "nominal_atomic_percent": {"In": 5.86, "O": 63.37, "Sn": 23.81, "Zn": 6.96}, "method": "One cell of this glass, which learned potentials quenched from the melt and DFT then relaxed. One cell's values scatter about the glass's. Springs kept the hot anions from pairing. So fast a quench leaves more disorder than a real glass has, and the composition may really crystallise or unmix. VASP then calculated the cells in r²SCAN+rVV10 at one k-point, without spin. A cell counts as relaxed if no force is over 0.15 eV/Å. A learned potential proposes how the ions follow a strain or a field, and directions in which it slides are pinned. That can leave one cell's modulus a fifth too high. The moduli are Voigt's averages, an upper bound. Neighbours are counted within 1.32 times the cation's usual distance to its three nearest anions, and their means are over the cations. The mean bond length averages each kind of bond's median. The formation energy is from the elements' crystals and molecules, whose runs had their own cutoff and k-meshes, with no correction. The electrons' responses are plain r²SCAN's. ε∞ is from our DFT code, by perturbation theory on a 3×3×3 mesh, with the cells as VASP had relaxed them. The ions' part of κ is VASP's, with Born charges from a finite field at one k-point. The spectrum is VASP's, of independent electrons on a 3×3×3 mesh, with the empty bands raised by HSE06's shift. Tauc's line is fitted where α is 30,000 to 200,000 per cm, and no gap is given where it ends well below the cells' lowest transitions. The index is at 633 nm, from our DFT code's ε∞, with that spectrum's dispersion.", "check_against_measurements": {"summary": "Against measurements on dense films and bulk glasses of oxides and oxynitrides, this method's mean error, and its root-mean-square error in a change, were: density 1% low and 5% (45 cases); Young's modulus 18% low and 21% (29 cases); index 1% high and 3% (34 cases); dielectric constant κ 3% low and 37% (76 cases); Tauc gap 13% low and 23% (31 cases, and 1 with no value). Over amorphous materials of all sorts, they were 1% high and 2% for 50 bond lengths, and 1% high and 13% for 53 coordination numbers. No formation energy or thermal conductivity was compared. Those cases had ε∞ from VASP's finite field at one k-point, so the index and κ with our DFT code's ε∞ haven't been compared with measurements.", "properties": {"density": {"bar": "met", "least_change_taken_as_resolved": "12%"}, "Young's modulus": {"bar": "missed, with an error in a change of 21% (23% among films), against a bar of 11% and 64% for predicting no change", "least_change_taken_as_resolved": "26%"}, "refractive index": {"bar": "missed, with an error in a change of 4.1% among films, against a bar of 3.5% and 19% for predicting no change", "least_change_taken_as_resolved": "7%"}, "dielectric constant κ": {"bar": "missed, with an error in a change of 37% (45% among films), against a bar of 15% and 90% for predicting no change", "least_change_taken_as_resolved": "57%"}, "mean bond length": {"bar": "missed, with an error in a change of 2.7% among films, against a bar of 2% and 22% for predicting no change", "least_change_taken_as_resolved": "4%"}, "mean coordination number": {"bar": "missed, with an error in a change of 13% (15% among films), against a bar of 10% and 69% for predicting no change", "least_change_taken_as_resolved": "17%"}}}, "atoms_in_the_cell": {"In": 6, "O": 64, "Sn": 24, "Zn": 7}, "density_g_per_cm3": 6.472, "youngs_modulus_gpa": 108.476, "mean_coordination": 5.568, "mean_bond_length_angstrom": 2.068, "formation_energy_ev_per_atom": -1.739, "static_dielectric_constant": 14.703, "refractive_index": 2.135, "tauc_gap_ev": 2.172, "bulk_modulus_gpa": 93.78, "shear_modulus_gpa": 41.491, "electronic_dielectric_constant": 4.3, "hse06_gap_between_levels_at_gamma_ev": 2.07, "failures": [], "structure_from_the_learned_potential": {"cubic_cell_side_angstrom": 10.909, "positions_angstrom": {"In": [[9.767, 2.056, 3.548], [0.283, 2.642, 7.172], [8.932, 7.527, 3.796], [5.554, 9.464, 10.515], [4.921, 6.424, 5.368], [6.572, 10.69, 4.481]], "O": [[2.1, 2.141, 6.276], [6.112, 1.33, 2.928], [10.758, 8.491, 6.125], [1.181, 4.1, 8.35], [7.229, 6.87, 10.419], [4.867, 9.872, 3.553], [9.933, 5.936, 0.493], [5.23, 7.979, 6.899], [6.459, 1.565, 8.935], [3.189, 2.907, 0.525], [4.35, 7.737, 9.469], [2.435, 7.462, 7.024], [3.223, 5.011, 9.567], [9.895, 9.365, 3.68], [6.988, 9.297, 9.064], [5.565, 6.858, 3.33], [1.946, 3.957, 3.876], [10.433, 10.308, 9.953], [3.815, 4.774, 6.254], [10.248, 3.976, 2.782], [3.239, 7.219, 4.436], [3.983, 2.22, 9.048], [1.851, 9.484, 4.117], [9.212, 5.818, 4.913], [7.733, 8.896, 5.139], [0.336, 6.746, 3.527], [8.913, 9.982, 7.29], [0.329, 0.103, 6.672], [9.636, 5.211, 8.039], [8.445, 0.771, 4.632], [9.905, 1.94, 8.597], [1.705, 9.523, 8.733], [8.208, 4.268, 10.208], [4.819, 0.38, 0.725], [5.135, 8.12, 1.082], [1.548, 7.2, 10.191], [4.553, 3.85, 3.418], [10.513, 0.813, 1.659], [2.645, 7.694, 1.634], [7.328, 10.115, 0.699], [5.845, 4.657, 8.726], [5.984, 2.898, 0.674], [6.212, 10.66, 6.551], [7.738, 3.399, 7.065], [3.151, 1.328, 3.985], [4.969, 2.271, 6.125], [10.729, 3.263, 0.179], [1.442, 1.689, 9.836], [0.319, 0.656, 4.176], [0.092, 8.686, 1.358], [10.28, 3.216, 5.38], [1.895, 5.174, 0.966], [8.162, 2.524, 2.119], [7.444, 4.975, 2.162], [8.474, 1.566, 10.606], [7.629, 6.936, 7.675], [9.835, 8.062, 9.347], [6.523, 5.188, 5.617], [8.106, 7.727, 2.016], [1.004, 5.727, 5.936], [2.158, 10.503, 0.734], [4.927, 5.448, 0.667], [3.452, 10.533, 6.65], [4.237, 10.466, 9.112]], "Sn": [[0.483, 10.178, 2.628], [4.101, 8.179, 2.89], [3.394, 3.14, 5.062], [3.312, 6.598, 0.025], [2.02, 0.307, 5.37], [6.299, 3.412, 2.651], [6.944, 1.108, 0.903], [9.675, 10.302, 5.412], [7.126, 8.894, 7.127], [8.294, 5.291, 6.576], [10.725, 9.379, 7.982], [3.539, 8.848, 7.859], [9.144, 4.186, 1.119], [8.993, 6.229, 9.607], [1.593, 3.844, 10.267], [4.8, 3.806, 10.18], [1.414, 7.569, 5.192], [10.483, 1.316, 10.566], [3.208, 0.965, 10.485], [0.14, 4.838, 4.41], [5.001, 0.954, 7.654], [6.553, 6.69, 1.465], [1.141, 9.058, 10.642], [8.076, 2.712, 8.891]], "Zn": [[4.253, 0.581, 2.638], [2.284, 5.431, 7.44], [0.604, 6.683, 1.527], [5.968, 6.617, 8.873], [5.707, 3.904, 6.915], [8.572, 9.339, 10.301], [2.887, 4.057, 2.21]]}}, "structure_relaxed_by_dft": {"cubic_cell_side_angstrom": 10.88, "positions_angstrom": {"In": [[9.754, 2.051, 3.53], [0.266, 2.655, 7.159], [8.907, 7.528, 3.765], [5.557, 9.442, 10.489], [4.917, 6.394, 5.349], [6.555, 10.685, 4.48]], "O": [[2.089, 2.148, 6.273], [6.094, 1.34, 2.944], [10.736, 8.475, 6.112], [1.157, 4.108, 8.347], [7.21, 6.852, 10.378], [4.852, 9.86, 3.556], [9.923, 5.912, 0.46], [5.22, 7.941, 6.894], [6.425, 1.558, 8.921], [3.172, 2.885, 0.529], [4.335, 7.719, 9.45], [2.427, 7.443, 7.008], [3.23, 4.994, 9.539], [9.869, 9.365, 3.657], [6.993, 9.257, 9.049], [5.566, 6.86, 3.323], [1.936, 3.965, 3.872], [10.4, 10.262, 9.934], [3.811, 4.765, 6.254], [10.243, 3.971, 2.761], [3.23, 7.183, 4.415], [3.965, 2.221, 9.02], [1.861, 9.457, 4.098], [9.176, 5.808, 4.876], [7.709, 8.878, 5.114], [0.327, 6.745, 3.52], [8.886, 9.964, 7.268], [0.333, 0.112, 6.666], [9.59, 5.13, 7.999], [8.425, 0.791, 4.635], [9.866, 1.909, 8.565], [1.705, 9.509, 8.716], [8.175, 4.25, 10.178], [4.806, 0.392, 0.724], [5.115, 8.112, 1.085], [1.555, 7.172, 10.135], [4.534, 3.853, 3.413], [10.484, 0.811, 1.651], [2.63, 7.687, 1.623], [7.313, 10.091, 0.729], [5.843, 4.641, 8.693], [5.967, 2.91, 0.711], [6.188, 10.623, 6.546], [7.702, 3.35, 7.026], [3.127, 1.34, 3.971], [4.955, 2.251, 6.085], [10.696, 3.246, 0.176], [1.433, 1.664, 9.798], [0.331, 0.663, 4.165], [0.071, 8.658, 1.349], [10.227, 3.219, 5.366], [1.893, 5.162, 0.966], [8.149, 2.523, 2.13], [7.437, 4.982, 2.16], [8.436, 1.564, 10.588], [7.617, 6.891, 7.618], [9.825, 8.013, 9.295], [6.504, 5.112, 5.528], [8.104, 7.725, 1.968], [0.998, 5.708, 5.929], [2.15, 10.47, 0.755], [4.919, 5.439, 0.67], [3.438, 10.502, 6.634], [4.223, 10.438, 9.096]], "Sn": [[0.503, 10.154, 2.607], [4.085, 8.174, 2.889], [3.375, 3.145, 5.053], [3.307, 6.577, 0.029], [2.016, 0.315, 5.361], [6.303, 3.424, 2.694], [6.92, 1.114, 0.926], [9.655, 10.287, 5.397], [7.118, 8.862, 7.107], [8.261, 5.236, 6.521], [10.69, 9.37, 7.969], [3.529, 8.824, 7.847], [9.121, 4.18, 1.112], [8.962, 6.193, 9.55], [1.589, 3.829, 10.249], [4.806, 3.794, 10.157], [1.413, 7.547, 5.181], [10.442, 1.304, 10.531], [3.193, 0.956, 10.455], [0.131, 4.836, 4.395], [4.976, 0.953, 7.63], [6.539, 6.684, 1.456], [1.141, 9.019, 10.619], [8.046, 2.695, 8.86]], "Zn": [[4.232, 0.595, 2.631], [2.285, 5.424, 7.447], [0.594, 6.655, 1.531], [5.941, 6.606, 8.826], [5.684, 3.879, 6.89], [8.561, 9.27, 10.328], [2.882, 4.032, 2.208]]}}, "run_times": ["r²SCAN response to a field in our DFT code, 4 runs (101 atoms): 28 to 46 s each on one H100."]}